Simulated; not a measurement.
{"series": "Ions by the loss of PF3 from M(PF3)3, in the gas", "what_changes": "the central atom, M", "about": "These values are gathered from the members' own records, and the series may have further members that aren't given here. A pair of members is compared in the methods that have both. The methods disagree on it if two put it in opposite orders, each by more than any stated margin, and it's otherwise too close to tell if one is within that margin. Signs are counted likewise. A percentage is null where the mean size is within the margin. Agreement between methods doesn't show that they're right.", "quantities": [{"quantity": "the threshold at 0 K of dissociative attachment, with the electron on what is lost, in eV", "methods_and_checks": ["A threshold is the least energy that an electron has to bring for the parts at rest, with no barrier or resonance calculated, and a negative one means that the step gives out energy. Single points in PySCF, in a triple-zeta basis with diffuse functions (quadruple zeta for CCSD(T)), on ωB97X-D3(BJ) structures, with a shared spin–orbit shift and, unless the value is vertical, zero-point energy. A member may never have been made. Each ion has the lowest form that any start reached. Other isomers weren't searched for, and may lie lower. Thresholds of attachment aren't checked against measurements."], "members": [{"member": "e⁻ + Cr(PF3)3 → Cr(PF3)2 + PF3⁻", "note": "The methods disagree on the spin of Cr(PF3)3: the singlet is lower in B2GP-PLYP-D3(BJ), by up to 0.83 eV. The relaxed Cr(PF3)3 is taken as the quintet in every method. In the reference determinant of B2GP-PLYP-D3(BJ), Cr(PF3)2 is a mixture of spins (⟨S²⟩ is 6.56, against 6.00 for a pure quintet), which makes B2GP-PLYP-D3(BJ) less sure.", "ωB97M-V": 1.31, "PBE0-D3(BJ)": 1.38, "r²SCAN-D4": 1.49, "B2GP-PLYP-D3(BJ)": 1.56}, {"member": "e⁻ + Mo(PF3)3 → Mo(PF3)2 + PF3⁻", "note": "The singlet of Mo(PF3)2 lies too close to its triplet to be sure of its spin.", "ωB97M-V": 2.86, "PBE0-D3(BJ)": 2.93, "r²SCAN-D4": 2.93, "B2GP-PLYP-D3(BJ)": 3.28}, {"member": "e⁻ + W(PF3)3 → W(PF3)2 + PF3⁻", "ωB97M-V": 3.09, "PBE0-D3(BJ)": 3.19, "r²SCAN-D4": 3.17, "B2GP-PLYP-D3(BJ)": 3.53}, {"member": "e⁻ + Fe(PF3)3 → Fe(PF3)2 + PF3⁻", "note": "In the reference determinant of B2GP-PLYP-D3(BJ), Fe(PF3)3 is a mixture of spins (⟨S²⟩ is 2.69, against 2.00 for a pure triplet), which makes B2GP-PLYP-D3(BJ) less sure. In the reference determinant of B2GP-PLYP-D3(BJ), Fe(PF3)2 is a mixture of spins (⟨S²⟩ is 2.62, against 2.00 for a pure triplet), which makes B2GP-PLYP-D3(BJ) less sure.", "ωB97M-V": 1.85, "PBE0-D3(BJ)": 1.85, "r²SCAN-D4": 2.01, "B2GP-PLYP-D3(BJ)": 2.08}, {"member": "e⁻ + Ru(PF3)3 → Ru(PF3)2 + PF3⁻", "note": "The methods disagree on the spin of Ru(PF3)2: the singlet is lower in r²SCAN-D4 and B2GP-PLYP-D3(BJ), by up to 0.31 eV. The relaxed Ru(PF3)2 is taken as the triplet in every method. The triplet of Ru(PF3)3 lies too close to its singlet to be sure of its spin.", "ωB97M-V": 1.91, "PBE0-D3(BJ)": 1.9, "r²SCAN-D4": 1.98, "B2GP-PLYP-D3(BJ)": 2.39}, {"member": "e⁻ + Co(PF3)3 → Co(PF3)2 + PF3⁻", "note": "The double hybrid lies 1.20 eV outside the other functionals' range for this value. Either side may be wrong, as where one determinant describes a species badly. In the reference determinant of B2GP-PLYP-D3(BJ), Co(PF3)3 is a mixture of spins (⟨S²⟩ is 1.05, against 0.75 for a pure doublet), which makes B2GP-PLYP-D3(BJ) less sure. Its own record has more doubts.", "ωB97M-V": 1.8, "PBE0-D3(BJ)": 1.82, "r²SCAN-D4": 1.97, "B2GP-PLYP-D3(BJ)": 3.17}, {"member": "e⁻ + Rh(PF3)3 → Rh(PF3)2 + PF3⁻", "ωB97M-V": 1.64, "PBE0-D3(BJ)": 1.61, "r²SCAN-D4": 1.69, "B2GP-PLYP-D3(BJ)": 1.79}, {"member": "e⁻ + Ir(PF3)3 → Ir(PF3)2 + PF3⁻", "ωB97M-V": 2.24, "PBE0-D3(BJ)": 2.21, "r²SCAN-D4": 2.24, "B2GP-PLYP-D3(BJ)": 2.33}, {"member": "e⁻ + Ni(PF3)3 → Ni(PF3)2 + PF3⁻", "ωB97M-V": 1.82, "PBE0-D3(BJ)": 1.8, "r²SCAN-D4": 1.93, "B2GP-PLYP-D3(BJ)": 2.14}, {"member": "e⁻ + Pd(PF3)3 → Pd(PF3)2 + PF3⁻", "ωB97M-V": 1.32, "PBE0-D3(BJ)": 1.27, "r²SCAN-D4": 1.31, "B2GP-PLYP-D3(BJ)": 1.45}, {"member": "e⁻ + Pt(PF3)3 → Pt(PF3)2 + PF3⁻", "ωB97M-V": 1.73, "PBE0-D3(BJ)": 1.66, "r²SCAN-D4": 1.66, "B2GP-PLYP-D3(BJ)": 1.76}], "agreement": {"margin": 0.05, "all methods": {"on_each_member's_sign": {"agree": 11, "disagree": 0}, "on_each_pair's_order": {"agree": 45, "disagree": 4, "too_close_to_tell": 6}}, "PBE0-D3(BJ) against ωB97M-V": {"on_each_member's_sign": {"agree": 11, "disagree": 0}, "on_each_pair's_order": {"agree": 49, "disagree": 0, "too_close_to_tell": 6}, "mean_difference": 0.00455, "mean_absolute_difference_as_percent_of_the_mean_size": 2.2, "mean_absolute_difference_in_changes_between_members_as_percent_of_their_mean_size": 10.1}, "r²SCAN-D4 against ωB97M-V": {"on_each_member's_sign": {"agree": 11, "disagree": 0}, "on_each_pair's_order": {"agree": 47, "disagree": 0, "too_close_to_tell": 8}, "mean_difference": 0.0736, "mean_absolute_difference_as_percent_of_the_mean_size": 4.5, "mean_absolute_difference_in_changes_between_members_as_percent_of_their_mean_size": 14.9}, "B2GP-PLYP-D3(BJ) against ωB97M-V": {"on_each_member's_sign": {"agree": 11, "disagree": 0}, "on_each_pair's_order": {"agree": 47, "disagree": 3, "too_close_to_tell": 5}, "mean_difference": 0.355, "mean_absolute_difference_as_percent_of_the_mean_size": 18.1, "mean_absolute_difference_in_changes_between_members_as_percent_of_their_mean_size": 56.9}}}, {"quantity": "the threshold at 0 K of dissociative ionisation, in eV", "methods_and_checks": ["A threshold is the least energy that an electron has to bring for the parts at rest, with no barrier or resonance calculated, and a negative one means that the step gives out energy. Single points in PySCF, in a triple-zeta basis with diffuse functions (quadruple zeta for CCSD(T)), on ωB97X-D3(BJ) structures, with a shared spin–orbit shift and, unless the value is vertical, zero-point energy. A member may never have been made. Each ion has the lowest form that any start reached. Other isomers weren't searched for, and may lie lower. The check that follows covers only the members that are marked as within it. On 16 measured thresholds of dissociative ionisation (of halomethanes, three hydrides and three carbonyls), ωB97M-V is off by a mean of 0.25 eV (2.1%), which passes the limit of 3% that was set beforehand, as do its trends."], "members": [{"member": "e⁻ + Cr(PF3)3 → Cr(PF3)2⁺ + PF3 + 2 e⁻", "note": "The methods disagree on the spin of Cr(PF3)3: the singlet is lower in B2GP-PLYP-D3(BJ), by up to 0.83 eV. The relaxed Cr(PF3)3 is taken as the quintet in every method.", "ωB97M-V": 6.4, "PBE0-D3(BJ)": 6.69, "r²SCAN-D4": 7.09, "B2GP-PLYP-D3(BJ)": 6.48}, {"member": "e⁻ + Mo(PF3)3 → Mo(PF3)2⁺ + PF3 + 2 e⁻", "note": "ωB97M-V lies 0.31 eV outside the other functionals' range for this value, so the main value is unsure. In smaller compounds of transition metals where it did so, CCSD(T) usually lay towards the others. The quartet of Mo(PF3)2⁺ lies too close to its sextet to be sure of its spin.", "ωB97M-V": 9.15, "PBE0-D3(BJ)": 9.46, "r²SCAN-D4": 9.66, "B2GP-PLYP-D3(BJ)": 9.88}, {"member": "e⁻ + W(PF3)3 → W(PF3)2⁺ + PF3 + 2 e⁻", "note": "ωB97M-V lies 0.33 eV outside the other functionals' range for this value, so the main value is unsure. In smaller compounds of transition metals where it did so, CCSD(T) usually lay towards the others. The sextet of W(PF3)2⁺ lies too close to its quartet to be sure of its spin.", "ωB97M-V": 9.73, "PBE0-D3(BJ)": 10.06, "r²SCAN-D4": 10.14, "B2GP-PLYP-D3(BJ)": 10.43}, {"member": "e⁻ + Fe(PF3)3 → Fe(PF3)2⁺ + PF3 + 2 e⁻", "note": "In the reference determinant of B2GP-PLYP-D3(BJ), Fe(PF3)3 is a mixture of spins (⟨S²⟩ is 2.69, against 2.00 for a pure triplet), which makes B2GP-PLYP-D3(BJ) less sure.", "ωB97M-V": 7.6, "PBE0-D3(BJ)": 7.81, "r²SCAN-D4": 8.55, "B2GP-PLYP-D3(BJ)": 7.85}, {"member": "e⁻ + Ru(PF3)3 → Ru(PF3)2⁺ + PF3 + 2 e⁻", "note": "The triplet of Ru(PF3)3 lies too close to its singlet to be sure of its spin.", "ωB97M-V": 8.67, "PBE0-D3(BJ)": 8.87, "r²SCAN-D4": 8.98, "B2GP-PLYP-D3(BJ)": 9.26}, {"member": "e⁻ + Co(PF3)3 → Co(PF3)2⁺ + PF3 + 2 e⁻", "note": "In the reference determinant of B2GP-PLYP-D3(BJ), Co(PF3)3 is a mixture of spins (⟨S²⟩ is 1.05, against 0.75 for a pure doublet), which makes B2GP-PLYP-D3(BJ) less sure.", "ωB97M-V": 7.91, "PBE0-D3(BJ)": 8.11, "r²SCAN-D4": 8.7, "B2GP-PLYP-D3(BJ)": 8.7}, {"member": "e⁻ + Rh(PF3)3 → Rh(PF3)2⁺ + PF3 + 2 e⁻", "ωB97M-V": 8.78, "PBE0-D3(BJ)": 8.93, "r²SCAN-D4": 9.01, "B2GP-PLYP-D3(BJ)": 9.01}, {"member": "e⁻ + Ir(PF3)3 → Ir(PF3)2⁺ + PF3 + 2 e⁻", "ωB97M-V": 9.38, "PBE0-D3(BJ)": 9.55, "r²SCAN-D4": 9.62, "B2GP-PLYP-D3(BJ)": 9.54}, {"member": "e⁻ + Ni(PF3)3 → Ni(PF3)2⁺ + PF3 + 2 e⁻", "note": "The double hybrid lies 0.83 eV outside the other functionals' range for this value. Either side may be wrong, as where one determinant describes a species badly.", "ωB97M-V": 8.63, "PBE0-D3(BJ)": 8.8, "r²SCAN-D4": 9.62, "B2GP-PLYP-D3(BJ)": 10.44}, {"member": "e⁻ + Pd(PF3)3 → Pd(PF3)2⁺ + PF3 + 2 e⁻", "ωB97M-V": 9.3, "PBE0-D3(BJ)": 9.42, "r²SCAN-D4": 9.65, "B2GP-PLYP-D3(BJ)": 9.74}, {"member": "e⁻ + Pt(PF3)3 → Pt(PF3)2⁺ + PF3 + 2 e⁻", "ωB97M-V": 9.75, "PBE0-D3(BJ)": 9.98, "r²SCAN-D4": 10.2, "B2GP-PLYP-D3(BJ)": 10.16}], "agreement": {"margin": 0.05, "all methods": {"on_each_member's_sign": {"agree": 11, "disagree": 0}, "on_each_pair's_order": {"agree": 43, "disagree": 11, "too_close_to_tell": 1}}, "PBE0-D3(BJ) against ωB97M-V": {"on_each_member's_sign": {"agree": 11, "disagree": 0}, "on_each_pair's_order": {"agree": 52, "disagree": 0, "too_close_to_tell": 3}, "mean_difference": 0.216, "mean_absolute_difference_as_percent_of_the_mean_size": 2.5, "mean_absolute_difference_in_changes_between_members_as_percent_of_their_mean_size": 6.9}, "r²SCAN-D4 against ωB97M-V": {"on_each_member's_sign": {"agree": 11, "disagree": 0}, "on_each_pair's_order": {"agree": 45, "disagree": 1, "too_close_to_tell": 9}, "mean_difference": 0.538, "mean_absolute_difference_as_percent_of_the_mean_size": 6.2, "mean_absolute_difference_in_changes_between_members_as_percent_of_their_mean_size": 28.1}, "B2GP-PLYP-D3(BJ) against ωB97M-V": {"on_each_member's_sign": {"agree": 11, "disagree": 0}, "on_each_pair's_order": {"agree": 43, "disagree": 9, "too_close_to_tell": 3}, "mean_difference": 0.563, "mean_absolute_difference_as_percent_of_the_mean_size": 6.5, "mean_absolute_difference_in_changes_between_members_as_percent_of_their_mean_size": 43.7}}}, {"quantity": "the threshold at 0 K of dissociative attachment, with the electron on what remains, in eV", "methods_and_checks": ["A threshold is the least energy that an electron has to bring for the parts at rest, with no barrier or resonance calculated, and a negative one means that the step gives out energy. Single points in PySCF, in a triple-zeta basis with diffuse functions (quadruple zeta for CCSD(T)), on ωB97X-D3(BJ) structures, with a shared spin–orbit shift and, unless the value is vertical, zero-point energy. A member may never have been made. Each ion has the lowest form that any start reached. Other isomers weren't searched for, and may lie lower. Thresholds of attachment aren't checked against measurements."], "members": [{"member": "e⁻ + Cr(PF3)3 → Cr(PF3)2⁻ + PF3", "note": "The methods disagree on the spin of Cr(PF3)3: the singlet is lower in B2GP-PLYP-D3(BJ), by up to 0.83 eV. The relaxed Cr(PF3)3 is taken as the quintet in every method.", "ωB97M-V": -0.38, "PBE0-D3(BJ)": -0.33, "r²SCAN-D4": -0.32, "B2GP-PLYP-D3(BJ)": -0.2}, {"member": "e⁻ + Mo(PF3)3 → Mo(PF3)2⁻ + PF3", "ωB97M-V": 0.85, "PBE0-D3(BJ)": 0.94, "r²SCAN-D4": 0.9, "B2GP-PLYP-D3(BJ)": 1.05}, {"member": "e⁻ + W(PF3)3 → W(PF3)2⁻ + PF3", "ωB97M-V": 0.76, "PBE0-D3(BJ)": 0.92, "r²SCAN-D4": 0.88, "B2GP-PLYP-D3(BJ)": 1.03}, {"member": "e⁻ + Fe(PF3)3 → Fe(PF3)2⁻ + PF3", "note": "In the reference determinant of B2GP-PLYP-D3(BJ), Fe(PF3)3 is a mixture of spins (⟨S²⟩ is 2.69, against 2.00 for a pure triplet), which makes B2GP-PLYP-D3(BJ) less sure. In the reference determinant of B2GP-PLYP-D3(BJ), Fe(PF3)2⁻ is a mixture of spins (⟨S²⟩ is 4.76, against 3.75 for a pure quartet), which makes B2GP-PLYP-D3(BJ) less sure.", "ωB97M-V": 0.07, "PBE0-D3(BJ)": 0.01, "r²SCAN-D4": 0.08, "B2GP-PLYP-D3(BJ)": 0.51}, {"member": "e⁻ + Ru(PF3)3 → Ru(PF3)2⁻ + PF3", "note": "The triplet of Ru(PF3)3 lies too close to its singlet to be sure of its spin.", "ωB97M-V": -0.36, "PBE0-D3(BJ)": -0.21, "r²SCAN-D4": -0.15, "B2GP-PLYP-D3(BJ)": -0.16}, {"member": "e⁻ + Co(PF3)3 → Co(PF3)2⁻ + PF3", "note": "The methods disagree on the spin of Co(PF3)2⁻: the triplet is lower in B2GP-PLYP-D3(BJ), by up to 0.95 eV. The relaxed Co(PF3)2⁻ is taken as the singlet in every method. The double hybrid lies 0.67 eV outside the other functionals' range for this value. Either side may be wrong, as where one determinant describes a species badly. Its own record has more doubts.", "ωB97M-V": 0.33, "PBE0-D3(BJ)": 0.42, "r²SCAN-D4": 0.12, "B2GP-PLYP-D3(BJ)": 1.1}, {"member": "e⁻ + Rh(PF3)3 → Rh(PF3)2⁻ + PF3", "ωB97M-V": -1.14, "PBE0-D3(BJ)": -1.02, "r²SCAN-D4": -1.01, "B2GP-PLYP-D3(BJ)": -1.4}, {"member": "e⁻ + Ir(PF3)3 → Ir(PF3)2⁻ + PF3", "ωB97M-V": -0.8, "PBE0-D3(BJ)": -0.7, "r²SCAN-D4": -0.66, "B2GP-PLYP-D3(BJ)": -0.98}, {"member": "e⁻ + Ni(PF3)3 → Ni(PF3)2⁻ + PF3", "note": "The double hybrid lies 1.53 eV outside the other functionals' range for this value. Either side may be wrong, as where one determinant describes a species badly. In the reference determinant of B2GP-PLYP-D3(BJ), Ni(PF3)2⁻ is a mixture of spins (⟨S²⟩ is 0.93, against 0.75 for a pure doublet), which makes B2GP-PLYP-D3(BJ) less sure.", "ωB97M-V": 0.62, "PBE0-D3(BJ)": 0.63, "r²SCAN-D4": 0.58, "B2GP-PLYP-D3(BJ)": 2.16}, {"member": "e⁻ + Pd(PF3)3 → Pd(PF3)2⁻ + PF3", "ωB97M-V": 0.28, "PBE0-D3(BJ)": 0.23, "r²SCAN-D4": 0.18, "B2GP-PLYP-D3(BJ)": 0.32}, {"member": "e⁻ + Pt(PF3)3 → Pt(PF3)2⁻ + PF3", "ωB97M-V": 0.32, "PBE0-D3(BJ)": 0.32, "r²SCAN-D4": 0.25, "B2GP-PLYP-D3(BJ)": 0.34}], "agreement": {"margin": 0.05, "all methods": {"on_each_member's_sign": {"agree": 10, "disagree": 0, "too_close_to_tell": 1}, "on_each_pair's_order": {"agree": 43, "disagree": 7, "too_close_to_tell": 5}}, "PBE0-D3(BJ) against ωB97M-V": {"on_each_member's_sign": {"agree": 10, "disagree": 0, "too_close_to_tell": 1}, "on_each_pair's_order": {"agree": 50, "disagree": 0, "too_close_to_tell": 5}, "mean_difference": 0.06, "mean_absolute_difference_as_percent_of_the_mean_size": 14.9, "mean_absolute_difference_in_changes_between_members_as_percent_of_their_mean_size": 11.9}, "r²SCAN-D4 against ωB97M-V": {"on_each_member's_sign": {"agree": 11, "disagree": 0}, "on_each_pair's_order": {"agree": 49, "disagree": 0, "too_close_to_tell": 6}, "mean_difference": 0.0273, "mean_absolute_difference_as_percent_of_the_mean_size": 19.3, "mean_absolute_difference_in_changes_between_members_as_percent_of_their_mean_size": 19.4}, "B2GP-PLYP-D3(BJ) against ωB97M-V": {"on_each_member's_sign": {"agree": 11, "disagree": 0}, "on_each_pair's_order": {"agree": 44, "disagree": 5, "too_close_to_tell": 6}, "mean_difference": 0.293, "mean_absolute_difference_as_percent_of_the_mean_size": 69.4, "mean_absolute_difference_in_changes_between_members_as_percent_of_their_mean_size": 69.8}}}]}